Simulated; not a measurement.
{"formula": "MgCdZn2S4", "space_group": "I-42m", "property": "Pockels effect", "method": {"name": "r²SCAN perturbation theory for χ⁽²⁾, the Raman tensors, the Born charges and the vibrations at Γ, in a clamped cell at 0 K and at low optical frequency", "program": "The DFT code, with our own scripts for combining those by Veithen, Gonze and Ghosez's formula", "known_error": "In our tests on ten bulk crystals with gaps over 1.5 eV in r²SCAN, a main entry was typically 16% from the measured one and 0.6 to 1.3 times it, but three or four times off against films of AlN and GaN, and other entries were rougher."}, "notes": ["r is in Voigt's notation, with x, y and z along a, b and c. Symmetry gives the entries that aren't listed, and all change sign in the inverted crystal.", "Each largest value is over all polarisations of the light and directions of the field. The field's sense, which isn't given, is the one that makes r positive, and its parts' signs follow that.", "A field E changes the refractive index n by −n³rE/2.", "The remaining notes are on the crystal's structure and ground state.", "The gap in r²SCAN is typically 20 to 30% too narrow, by our tests."], "values": {"largest_r_pm_per_V": 2.01, "largest_n3r_pm_per_V": 22.3, "largest_n3r_over_the_permittivity_along_the_field_pm_per_V": 2.75, "of_the_largest_r": {"light_polarised": "at θ = 57° from z and φ = 45° from x", "field": "at θ = 50° from z and φ = 45° from x", "electrons_part_pm_per_V": 1.46, "ions_part_pm_per_V": 0.55, "clamped_permittivity_along_the_field": 8.12, "vibrations_that_give_most": [{"frequency_cm-1": 96, "part_pm_per_V": 0.14, "kinetic_energy": "56% on Cd, 21% on S and 16% on Mg"}, {"frequency_cm-1": 225, "part_pm_per_V": 0.13, "kinetic_energy": "56% on Zn, 23% on S and 16% on Mg"}, {"frequency_cm-1": 267, "part_pm_per_V": 0.09, "kinetic_energy": "72% on S and 21% on Zn"}]}, "r_pm_per_V": {"r63": -1.84, "r41": -1.69}, "electrons_parts_pm_per_V": {"r63": -1.27, "r41": -1.27}, "ions_parts_pm_per_V": {"r63": -0.57, "r41": -0.42}, "refractive_indices_for_light_polarised": {"across c": 2.231, "along c": 2.227}}, "structure": {"cell": {"a": 5.55, "c": 11.262}, "sites": [["Mg", "2a", 0, 0, 0], ["Cd", "2b", 0, 0, 0.5], ["Zn", "4d", 0, 0.5, 0.25], ["S", "8i", 0.2425, 0.2425, 0.1347]], "relaxed_in": "r²SCAN", "starting_structure": "a calculated one from the Alexandria database"}, "ground_state": {"method": "r²SCAN", "program": "dft", "energy_above_hull_meV_per_atom": 25, "magnetic_order": "none"}, "notes_on_the_results": {"notes": ["The electrons' response keeps r²SCAN's own gap, which is about 2.6 eV on its k-mesh, though a mesh can miss the band edges. The cell is clamped, as above its acoustic resonances, so the part that a piezoelectric strain adds is left out.", "The product n³r is largest for about the same light and field as r.", "The ratio of n³r to the clamped permittivity along the field is largest for about the same light and field as r."]}, "run_times": {"this_property": ["r²SCAN DFPT Raman tensors and χ⁽²⁾ with their ground state (8 atoms, 4×4×4 k-mesh, 6×6×6 k-mesh for the density and further k-points of its own for the field's response): 84 s on 16 vCPUs (AMD EPYC).", "r²SCAN DFPT Γ-point phonons, permittivity and Born charges with their ground state (8 atoms, 5×5×5 k-mesh, further k-points of its own for the field's response): 40 s on 16 vCPUs (AMD EPYC).", "Together these used 33 vCPU-minutes."]}}